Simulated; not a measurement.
{"formula": "Na2PdO2", "space_group": "Immm", "property": "point defect", "of": {"defect": "interstitial H"}, "method": {"name": "r²SCAN supercell at one k-point, searched from several starting structures in PBEsol, corrected for its size, and set against HSE06's band edges", "program": "VASP 6.6.1, with our DFT code for the band edges and the permittivity, and pydefect 0.10.1 for the correction"}, "notes": ["Charges from +1 to −1 were calculated, in a supercell of 60 atoms whose images lie 9.5 Å apart. There, at one mean-value k-point, away from Γ, VASP relaxed ten defect structures with PBEsol, and then, with r²SCAN, the best at each charge that the defect held. A relaxation stops, often at its first step in the second functional, once it is predicted to gain under 4 meV more in the first or 8 meV in the second, and that gain is counted. One that runs out of steps may have up to 50 meV left. The size correction (after Kumagai and Oba) uses a static permittivity of 5.4 to 10.6 by axis.", "H₂ and O₂ are taken as no richer than at 1000 K and 1 bar, and all else is at 0 K. Steam and hydrogen's other gaseous compounds are counted only as solids at 0 K, so in a crystal that hydrogen reduces easily the true formation energy is higher.", "Only its likeliest places were calculated, so a lower one may have been missed. Only the nearest neighbours are listed, so longer bonds may be left out. In such a compound of Pd, HSE06's gap may be too wide as well as too narrow, and the levels' depths err with it. The edges' error also passes into the formation energies of charged states, and of those with a shallow or localised carrier.", "The remaining notes are on the crystal's structure and ground state.", "In our tests on compounds of Rh, Ir, Pd, Pt or Au with oxygen or a halogen, the gap in r²SCAN was typically 30 to 50% narrower than HSE06's, which may itself be too wide."], "structure": {"cell": {"a": 3.071, "b": 4.549, "c": 9.63}, "sites": [["Na", "4i", 0, 0, 0.3201], ["Pd", "2a", 0, 0, 0], ["O", "4j", 0.5, 0, 0.14]], "relaxed_in": "r²SCAN", "starting_structure": "a calculated one, made by putting other elements into a structure from the Materials Project or the Crystallography Open Database and relaxing it with the learned potential PET-OMat"}, "values": {"host_band_gap_eV": 3.11, "stable_charges": [1, 0, -1], "transition_levels": [{"charges": "+1/0", "above_valence_band_eV": 1.67, "below_conduction_band_eV": 1.44}, {"charges": "0/-1", "above_valence_band_eV": 2.03, "below_conduction_band_eV": 1.08}], "formation_energy_with_fermi_level_at_valence_band_top_eV": {"+1": 0.58, "0": 2.25, "-1": 4.28}, "formation_energy_with_fermi_level_in_mid_gap_eV": 2.14, "growth_for_these_energies": {"favours_the_defect": "most", "chemical_potentials_from_elements_at_0_K_eV": {"H": -1.23}, "in_equilibrium_with": ["elemental Pd", "solid NaOH from the Materials Project"]}, "unpaired_electrons": {"+1": 0, "0": 1, "-1": 0}, "capture_of_a_carrier": {"charge_before": 0, "captures": "hole", "zero_phonon_line_eV": 1.67, "relaxation_energy_eV": 0.89, "mean_phonon_energy_meV": 42, "huang_rhys_factor": 21.2, "classical_barrier_to_nonradiative_capture_eV": 0.17, "emission_peak_if_radiative_eV": 0.78, "emission_width_at_300_K_eV": 0.56}}, "ground_state": {"method": "r²SCAN", "program": "our DFT code", "energy_above_hull_meV_per_atom": 0, "magnetic_order": "none"}, "notes_on_the_results": {"notes": ["Aligned by the mean electrostatic potential, HSE06's valence-band top lies 0.90 eV below r²SCAN's, and its conduction-band bottom 0.65 eV above r²SCAN's, whose gap is 1.56 eV with the supercell's settings. Unless it is said below, a deep level stays put while those edges move, so its depth changes by that edge's shift.", "At a charge of +1, it has 1 O at 0.97 Å. At a charge of 0, with one unpaired electron and 67% of the atoms' spin on one Pd, it has 1 O at 0.99 Å. At a charge of −1, it has 4 Na at 2.21 Å and 2 Pd at 2.38 Å.", "From H₂ gas at 1000 K and 1 bar, whatever else that would form, H⁺ costs 0.06 eV with the Fermi level at the valence-band top.", "At a charge of 0 the defect can capture a hole from the valence-band top, which frees 1.67 eV. The atoms then move, by 3.4 amu^½ Å in mass-weighted distance, and give 0.89 eV to phonons, so the emission peaks at 0.78 eV. Of that relaxation, 0.14 eV is the correction for the cell's size, mostly for the ions' polarisation beyond it. The motion and its forces are only those within the cell. By the forces that set off that motion, the phonons' mean energy is 42 meV, and so the Huang–Rhys factor is 21. That makes the band 0.45 eV wide at half its height in the cold, and 0.56 eV at 300 K. The two states' parabolas cross 0.17 eV up, which is the classical barrier to capture without light. Any error in HSE06's gap passes into these energies. Stiff modes rule the phonons' mean energy, so the Huang–Rhys factor is a lower bound. In our tests in GaN, this method's emission peaks were 0.15 to 0.9 eV too low."], "on_the_method": {"known_error": "This sort of defect wasn't checked systematically, but donors' levels deeper than 0.1 eV were 0.4 eV from measured ones on average, and anion vacancies' 0.6 eV; formation energies were 0.5 eV off for Schottky and Frenkel pairs, nearly all in halides, and a like calculation of neutral oxygen vacancies was 0.8 eV off."}}, "run_times": {"this_property": ["Our DFT code, r²SCAN single point (5 atoms, 135 k-points): 7 s on 4 vCPUs (Intel Xeon).", "Our DFT code, HSE06 single point with band energies (5 atoms, 135 k-points, bands at 7 k-points): 34 s on 16 vCPUs (Intel Xeon).", "Our DFT code, r²SCAN single point with band energies (5 atoms, 384 k-points, bands at 4 k-points): 8 s on 4 vCPUs (Intel Xeon).", "Our DFT code, r²SCAN DFPT Γ-point phonons, permittivity and Born charges with their ground state (5 atoms, 240 k-points, further k-points of its own for the field's response): 12 s on 16 vCPUs (Intel Xeon).", "pydefect, finite-size charge corrections, 12 runs: 1 to 3 s each on 4 vCPUs (AMD EPYC), summing to 25 s.", "Its runs, timed or not, include those on the perfect crystal, and any on an element, but not those behind its hull of competing phases."]}}